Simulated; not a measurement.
{"formula": "C8H16CuF6N4O4", "space_group": "C2/c", "property": "relaxed structure and formation energy", "method": {"name": "r²SCAN+rVV10", "program": "dft", "known_error": "On molecular and organic crystals with hydrogen in our tests, none with a Hubbard U, it put 14 formation energies 0.1 eV per atom below their measured enthalpies, and made volumes 5% too small, on average. Its competing phases and elements may have used any of our builds. Put on one zero, their energies agreed within 0.13 meV per atom in nine of ten, but about one magnetic run in fifty ended in another state."}, "notes": ["The hull is built from a list of measured and predicted phases of these elements, in the same method. Most of those were relaxed by a learned potential and then loosely by DFT, which in a few left the potential's cell as it was.", "In our tests the cohesive energies of 22 transition metals missed by 0.4 eV per atom on average, and a compound carries its elements' errors in proportion.", "The formation energy leaves out zero-point energy, which matters with so much hydrogen, and in our tests those of compounds rich in N–H bonds lay 0.06 to 0.19 eV per atom below their measured enthalpies.", "The cohesive energy is relative to free atoms, and not to free molecules.", "An organic compound can lie far above the hull and still keep, since its bonds change only over high barriers.", "The groups are judged by their atoms' distances, and leave out bonds to metals.", "A label such as N1 counts that element's sites, in the structure's order.", "The formation energy is relative to N₂ molecules, H₂ molecules, fcc Cu, graphite, O₂ molecules and F₂ molecules.", "Our list of phases has no other structure of this formula, so none was compared.", "Without a U, the gap in r²SCAN+rVV10 of a compound with moments on an open d shell can be several times too narrow.", "r²SCAN+rVV10 can choose the wrong magnetic order, or give one to a crystal that really has none."], "caution": "Some of these results are doubtful; see the notes after them.", "structure": {"cell": {"a": 16.581, "b": 8.852, "c": 11.147, "beta": 125.73}, "sites": [["N", "8f", 0.06, 0.1592, 0.1555], ["N", "8f", 0.0844, 0.1676, 0.6415], ["H", "8f", 0.0216, 0.3391, 0.938], ["H", "8f", 0.0245, 0.3901, 0.1617], ["H", "8f", 0.0735, 0.2586, 0.4053], ["H", "8f", 0.0758, 0.1178, 0.2524], ["H", "8f", 0.0807, 0.1603, 0.7295], ["H", "8f", 0.0969, 0.4029, 0.6152], ["H", "8f", 0.1253, 0.189, 0.1713], ["H", "8f", 0.1582, 0.1639, 0.6861], ["Cu", "4a", 0, 0, 0], ["C", "8f", 0.0092, 0.288, 0.4044], ["C", "8f", 0.0425, 0.3117, 0.5618], ["C", "8f", 0.1945, 0.0986, 0.0237], ["C", "8f", 0.2206, 0.4976, 0.9581], ["O", "8f", 0.1093, 0.0583, 0.9172], ["O", "8f", 0.2202, 0.1956, 0.12], ["F", "8f", 0.131, 0.4315, 0.8763], ["F", "8f", 0.213, 0.3718, 0.3875], ["F", "8f", 0.2375, 0.4623, 0.5873]], "relaxed_in": "r²SCAN+rVV10", "before_relaxation": {"source": "a measured one from the Crystallography Open Database", "space_group": "C2/c", "cell": {"a": 16.865, "b": 9.363, "c": 11.369, "beta": 126.06}, "sites": [["N", "8f", 0.0613, 0.1523, 0.1502], ["N", "8f", 0.0826, 0.1585, 0.6396], ["H", "8f", 0.0156, 0.3214, 0.9321], ["H", "8f", 0.031, 0.3638, 0.1484], ["H", "8f", 0.0609, 0.2614, 0.4046], ["H", "8f", 0.0688, 0.118, 0.232], ["H", "8f", 0.084, 0.152, 0.718], ["H", "8f", 0.0897, 0.3718, 0.6123], ["H", "8f", 0.119, 0.173, 0.171], ["H", "8f", 0.144, 0.147, 0.666], ["Cu", "4a", 0, 0, 0], ["C", "8f", 0.0046, 0.2773, 0.4088], ["C", "8f", 0.0398, 0.2952, 0.5645], ["C", "8f", 0.1982, 0.0856, 0.0275], ["C", "8f", 0.2179, 0.4969, 0.9597], ["O", "8f", 0.1156, 0.047, 0.9257], ["O", "8f", 0.2242, 0.1755, 0.1226], ["F", "8f", 0.1317, 0.4346, 0.8791], ["F", "8f", 0.2068, 0.3786, 0.396], ["F", "8f", 0.2348, 0.4764, 0.5867]]}}, "values": {"formation_energy_eV_per_atom": -0.741, "energy_above_hull_meV_per_atom": 220, "cohesive_energy_eV_per_atom": 4.31, "band_gap_eV": 1.85, "gap_is_direct": false, "least_direct_gap_eV": 1.87, "density_g_per_cm3": 2.05, "volume_Å3_per_atom": 8.51, "magnetic_order": "antiferromagnetic", "kind_of_order_is_decided_in_this_method": false, "net_moment_μB_per_formula_unit": 0.0, "covalent_groups_of_non_metals_per_formula_unit": {"C2H8N2": 2, "C2F3O2": 2}, "dimensions_of_bonding": 0, "is_polar": false, "nearest_neighbours_Å": {"N–H": 1.02, "H–C": 1.09, "C–O": 1.24, "C–F": 1.34, "N–Cu": 1.99}, "neighbours": {"N1 and N2": "2 H at 1.02 to 1.03 Å (105 to 109° apart), 1 C at 1.47 to 1.48 Å and 1 Cu at 1.99 to 2.02 Å (C–N–Cu 107°)", "H1, H2, H3 and H6": "1 C at 1.09 Å", "H4 and H5": "1 N at 1.02 Å, facing 1 O at 2.06 to 2.22 Å (N–H···O 154 to 156°)", "H7": "1 N at 1.03 Å, facing 1 O at 1.96 Å (N–H···O 155°)", "H8": "1 N at 1.02 Å, facing 1 O at 2.28 Å (N–H···O 126°)", "Cu": "4 N (2 at 1.99 and 2 at 2.02 Å) and 2 O at 2.52 Å", "C1 and C2": "2 H at 1.09 Å (108 to 109° apart), 1 N at 1.47 to 1.48 Å and 1 C at 1.51 Å (N–C–C 107 to 108°)", "C3": "2 O at 1.24 and 1.25 Å (130° apart) and 1 C at 1.55 Å", "C4": "3 F (2 at 1.34 and 1 at 1.36 Å) and 1 C at 1.55 Å", "O1": "1 C at 1.25 Å and 1 Cu at 2.52 Å (C–O–Cu 111°)", "O2": "1 C at 1.24 Å", "F1, F2 and F3": "1 C at 1.34 to 1.36 Å"}, "shortest_distances_of_other_pairs_Å": {"Cu–C": 2.8}, "lowest_mixture_of_other_formulas": [{"formula": "NH4HF2", "space_group": "Pmna", "share_of_atoms": 0.615, "formation_energy_eV_per_atom": -1.183, "structure_is_from": "the Materials Project"}, {"formula": "C", "share_of_atoms": 0.141}, {"formula": "CO2", "space_group": "Pa-3", "share_of_atoms": 0.115, "formation_energy_eV_per_atom": -1.384, "structure_is_from": "the Materials Project"}, {"formula": "C3H3O3N3", "space_group": "C2/c", "share_of_atoms": 0.103, "formation_energy_eV_per_atom": -0.711, "structure_is_from": "the Materials Project"}, {"formula": "Cu", "share_of_atoms": 0.026}], "energy_above_that_mixture_meV_per_atom": 220}, "measured": ["Measured at 153 K: a = 16.865 Å, b = 9.363 Å, c = 11.369 Å and β = 126.06° (Karpova et al., Acta Crystallographica E, 2007; COD 2212518). The relaxed volume is 8.5% smaller. In the measured cell, the relaxed fractional coordinates put every atom but H within 0.20 Å of its measured place, and every H within 0.34 Å. A measured place of H is often rough, above all where it was found with X-rays, which hardly see H and put it too near the atom that it is bonded to. One C atom's 3 nearest F in the measured crystal lie at a mean of 1.32 Å, and in the relaxed one the same atoms lie at a mean of 1.35 Å. Either the calculation or the measurement may be at fault, since published coordinates are often much less sure than the cell."], "notes_on_the_results": {"notes": ["DFT reaches this structure both by itself and after a learned potential has taken the relaxation's first steps. No distortion of lower symmetry was looked for, except any that an order of spins or orbitals brings, so the crystal may be unstable against one.", "The lowest orders that were compared lie within 1 meV per magnetic atom of each other, so in this method the crystal would order only below about 10 K, if at all, unless other pairs of spins couple more strongly.", "Its volume ends 8% smaller than in the measured structure from which it began. The calculation leaves out thermal and zero-point expansion.", "The strongest bonds, judged by their lengths, form separate CuC₈O₄N₄H₁₆F₆ groups, and the shortest contact between those is H–O at 2.06 Å. Between atoms other than H it is F–F at 2.97 Å.", "The magnetic order is undecided, since the lowest states are too close to rank with confidence.", "The gap depends on the order: in r²SCAN+rVV10 and on the same k-points, another state, with a net moment of 1.0 μB per formula unit, has a gap that is 0.06 eV narrower.", "The band gap is indirect, from the zone-boundary point k = (1, 0, −0.5) to the zone-boundary point k = (0.5, 0.5, −0.5). The least direct gap lies at the zone-boundary point k = (1, 0, −0.5). Here k is in the reciprocal axes of the conventional cell."]}, "run_times": {"relaxation_and_ground_state": ["The learned potential PET-MAD, first guess at the structure, which DFT may not use (78 atoms): 25 s on 4 vCPUs (AMD EPYC).", "r²SCAN+rVV10 single point, 11 runs: from 8 s (78 atoms, 16 k-points, light settings) to 88 s (156 atoms, 8 k-points, spin-polarised, light settings) on 16 vCPUs (Intel Xeon), summing to 5.3 min.", "r²SCAN+rVV10 relaxation, 4 runs (78 atoms, spin-polarised): from 50 s (16 k-points, 9 steps) to 2.3 min (72 k-points, 2 steps) on 16 vCPUs (Intel Xeon), summing to 6.2 min.", "r²SCAN+rVV10 single point with band energies, 2 runs (78 atoms, 72 k-points, spin-polarised): 2.4 min (bands at 37 k-points) and 3.5 min (bands at 76 k-points) on 16 vCPUs (Intel Xeon).", "Together these used 4.7 vCPU-hours."]}}